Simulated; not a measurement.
{"formula": "Pb4Te2SeS", "space_group": "P2/m", "property": "refractive index and optical absorption", "method": {"name": "r²SCAN with spin–orbit coupling, by independent particles, with the shift that would give HSE06's gap without the coupling, and without excitons, local fields or phonons", "program": "dft"}, "notes": ["Optical spectrum by independent particles, in the DFT code with r²SCAN and spin–orbit coupling, on the structure that r²SCAN+rVV10 relaxed, without excitons, local fields or phonons. Each transition is smeared by 0.1 eV, which limits how well an onset is placed.", "The remaining notes are on the crystal's structure and ground state.", "The ground state's two gaps alone don't show whether spin–orbit coupling has inverted the bands.", "Without spin–orbit coupling, the gap in r²SCAN+rVV10 of a compound of Pb, Bi or Po can be far wider than the real one, as it is in PbTe and Bi₂Te₃.", "With spin–orbit coupling a gap in r²SCAN+rVV10 is usually too narrow, unless the bands are inverted, so it needn't be nearer the real one than the gap without."], "caution": "Some of these results are doubtful; see the notes after them.", "structure": {"cell": {"a": 7.675, "b": 4.432, "c": 7.66, "beta": 109.51}, "sites": [["Pb", "2m", 0.2481, 0, 0.73], ["Pb", "2n", 0.2618, 0.5, 0.2723], ["Te", "1a", 0, 0, 0], ["Te", "1e", 0.5, 0.5, 0], ["Se", "1f", 0, 0.5, 0.5], ["S", "1g", 0.5, 0, 0.5]], "relaxed_in": "r²SCAN+rVV10", "starting_structure": "a calculated one from the Alexandria database"}, "values": {"refractive_index_at_589_nm": null, "onset_of_direct_absorption_at_1_per_μm_eV": null}, "ground_state": {"method": "r²SCAN+rVV10", "program": "dft", "energy_above_hull_meV_per_atom": 17, "magnetic_order": "none"}, "notes_on_the_results": {"notes": ["Since the unshifted direct gap with the coupling is so narrow, none of the figures in these notes is given as a value.", "Every transition is moved up by 0.12 eV, which without the coupling would make the least direct gap 0.91 eV, as in HSE06. The coupling narrows r²SCAN's least direct gap by 0.70 eV, to 0.09 eV, which the shift makes 0.21 eV. It narrows r²SCAN's band gap by 0.70 eV, and the same change turns the 0.91 eV in HSE06 into 0.21 eV.", "Averaged over polarisations, absorption reaches 1 per μm (10⁴ cm⁻¹) at 0.21 eV, which is 0.01 eV above the band gap of 0.21 eV, and 10 per μm at 0.29 eV. At 589 nm (2.10 eV) it is 70 per μm.", "Up to 7 eV, the mean ε₂, smoothed by 0.1 eV, has a peak of 41 at 2.3 eV.", "With the ions held, the mean permittivity is 50.94 in the static limit, for a long-wave index of 7.14 and a birefringence of 1.060. At 589 nm the mean refractive index is 5.79 (5.62 at 10° from a, 5.68 along b and 6.07 at 30° from c), with a birefringence of 0.450. That photon's energy lies above the direct gap, so the index there is the real part of a complex one, and can change fast with the wavelength. The mean index doesn't rise from 656 nm to 486, where it is 5.50 and 3.61, so it has no Abbe number.", "Sunlight (AM1.5G) offers 69.0 mA/cm² above the band gap of 0.21 eV, of which a film 500 nm thick on a mirror, with no reflection at its front, absorbs 64.3. With only the radiative loss of a perfect absorber with that gap, the film's efficiency would be 1.5%.", "Without the coupling, by the same functional and shift, absorption would reach 1 per μm at 1.22 eV, which is 0.31 eV above its band gap of 0.91 eV; at 589 nm the absorption would be 31 per μm and the index 6.38; the film's efficiency would be 23.5%.", "The shift exceeds the unshifted direct gap with the coupling, so the strength of the absorption near the edge is uncertain. With the coupling the unshifted direct gap is under 0.15 eV. In this sum one k-point at so narrow a gap stands for its whole cell of the mesh, or is missed, so the absorption near the edge and the permittivity can be out several times over."], "on_the_method": {"known_error": "Our tests don't cover a spectrum that fails its checks."}}, "run_times": {"this_property": ["r²SCAN single point, 2 runs (8 atoms): 16 s (36 k-points) and 19 s (144 k-points) on 4 vCPUs (Intel Xeon).", "r²SCAN single point with band energies (8 atoms, 96 k-points, bands at 134 k-points): 11 s on 16 vCPUs (Intel Xeon).", "r²SCAN single point with band energies (8 atoms, 96 k-points, bands at 10 k-points): 18 s on 4 vCPUs (Intel Xeon).", "HSE06 single point with band energies (8 atoms, 54 k-points, bands at 2 k-points): 34 s on 16 vCPUs (Intel Xeon).", "r²SCAN+SOC single point with band energies (8 atoms, 54 k-points, with a search for the band edges over many further k-points): 43 s on 16 vCPUs (Intel Xeon).", "r²SCAN+SOC ground state and band symmetries (8 atoms, 96 k-points): 44 s on 16 vCPUs (AMD EPYC).", "r²SCAN+SOC single point with independent-particle optics (8 atoms, 180 k-points, 1,440-point k-mesh for the optics, 198 bands): 4.1 min on 16 vCPUs (AMD EPYC).", "r²SCAN single point with independent-particle optics (8 atoms, 180 k-points, 1,440-point k-mesh for the optics, 99 bands): 37 s on 16 vCPUs (AMD EPYC).", "r²SCAN single point with independent-particle optics (8 atoms, 140 k-points, 70-point k-mesh for the optics, 99 bands, k·p interpolation between the k-points): 2.9 min on 4 vCPUs (Intel Xeon).", "Together these used 2.1 vCPU-hours."]}}